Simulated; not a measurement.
{"formula": "Cs2CmF6", "space_group": "P-3m1", "property": "relaxed structure and formation energy", "method": {"name": "r²SCAN", "program": "dft", "known_error": "On compounds of Pa to Cm in our tests, with or without rVV10, it missed over 50 measured formation enthalpies by 0.07 to 0.08 eV per atom and 147 volumes by 2.2% on average."}, "notes": ["DFT took every step of the relaxation. No distortion of lower symmetry was looked for, except any that an order of spins or orbitals brings, so the crystal may be unstable against one.", "The values with spin–orbit coupling rest on a further run, with no atom moved and the spins started along c. All the others leave it out. With Pa to Cm we haven't tested the coupling's effect on the formation energy against measurement, and it can differ much between functionals and between programs.", "The hull is built from a list of measured and predicted phases of these elements, in the same method. Most of those were relaxed by a learned potential and then loosely by DFT, which in a few left the potential's cell as it was.", "In our tests the cohesive energies of Th to Cm missed by up to 1 eV per atom.", "The density takes Cm's mass number as 247.", "The formation energy is relative to bcc Cs, antiferromagnetic distorted double hcp Cm and F₂ molecules.", "Nearly all the compounds of Cm from which the hull is built are copies of like elements' compounds, so a missing competing phase is likelier than usual.", "A partly filled 5f shell has several states in r²SCAN, and a calculation can end in one that is up to 0.1 eV per atom above the lowest, with another gap and another ranking of the magnetic orders.", "The moments on curium are the spins alone, without the orbital moment, which opposes the spin and is usually as large or larger. The real moments on curium, and their order, may be quite different, or they may vanish.", "Curium has no stable isotope, so this crystal is radioactive.", "With spin–orbit coupling a gap in r²SCAN is usually too narrow, so it needn't be nearer the real one than the gap without.", "r²SCAN can choose the wrong magnetic order, or give one to a crystal that really has none."], "caution": "Some of these results are doubtful; see the notes after them.", "values": {"formation_energy_eV_per_atom": -3.323, "energy_above_hull_meV_per_atom": 3, "cohesive_energy_eV_per_atom": 4.48, "band_gap_eV": 0.66, "gap_is_direct": true, "least_direct_gap_eV": 0.66, "density_g_per_cm3": 5.62, "volume_Å3_per_atom": 20.59, "magnetic_order": "ferromagnetic", "kind_of_order_is_decided_in_this_method": false, "net_moment_μB_per_formula_unit": 6.0, "formation_energy_with_spin_orbit_eV_per_atom": -3.356, "band_gap_with_spin_orbit_eV": 0.55, "dimensions_of_bonding": 3, "is_polar": false, "nearest_neighbours_Å": {"Cm–F": 2.15, "Cs–F": 3.06}, "neighbours": {"Cs": "12 F (3 at 3.06, 3 at 3.20 and 6 at 3.34 Å) [CsF₁₂ anticuboctahedron]", "Cm": "6 F at 2.15 Å [CmF₆ octahedron, angles 83 to 97°]", "F": "1 Cm at 2.15 Å and 4 Cs (1 at 3.06, 1 at 3.20 and 2 at 3.34 Å)"}, "lowest_mixture_of_other_formulas": [{"formula": "Cs3CmF7", "space_group": "Cm", "share_of_atoms": 0.611, "formation_energy_eV_per_atom": -3.261, "structure_is_by_analogy": true}, {"formula": "CsCmF5", "space_group": "P2_1/c", "share_of_atoms": 0.389, "formation_energy_eV_per_atom": -3.429, "structure_is_by_analogy": true}], "energy_above_that_mixture_meV_per_atom": 3}, "structure": {"cell": {"a": 6.647, "c": 4.843}, "sites": [["Cs", "2d", "1/3", "2/3", 0.2927], ["Cm", "1a", 0, 0, 0], ["F", "6i", 0.1612, 0.8388, 0.7744]], "relaxed_in": "r²SCAN", "before_relaxation": {"source": "a guess, made by putting other elements into another crystal's structure, with its cell estimated from like compounds, by learned potentials and a fit to DFT's volumes", "space_group": "P-3m1", "cell": {"a": 6.457, "c": 4.864}, "sites": [["Cs", "2d", "1/3", "2/3", 0.297], ["Cm", "1a", 0, 0, 0], ["F", "6i", 0.1613, 0.8387, 0.7693]]}}, "notes_on_the_results": {"notes": ["Another state ties with parallel spins, which are shown by convention.", "The lowest orders that were compared lie within 1 meV per magnetic atom of each other, so in this method the crystal would order only below about 10 K, if at all, unless other pairs of spins couple more strongly.", "Another structure of this formula, one built by analogy with a form of Cs₂PrF₆, in space group Imm2, lies 26 meV per atom above the crystal.", "The relaxed crystal is itself among the listed phases, one built by analogy with a form of Cs₂PuF₆.", "The magnetic order is undecided, since the lowest states are too close to rank with confidence.", "The band gap is direct, at A. Both edges of the gap belong to the majority spin. The valence bands are as high at Γ, to within 0.01 eV. r²SCAN puts the filled 5f levels of curium too high and the empty ones too low, so the real gap may be much wider than r²SCAN's, as it was by 1.5 to 2 eV in our tests of three dioxides.", "Spin–orbit coupling changes the gap by at most a third, and on average narrows the direct gaps by under a third of the least one, so the bands are taken not to be inverted by it."]}, "run_times": {"relaxation_and_ground_state": ["r²SCAN single point, 6 runs (spin-polarised): from 19 s (9 atoms, 60 k-points) to 61 s (9 atoms, 288 k-points) on 4 vCPUs (Intel Xeon), summing to 3.3 min.", "r²SCAN single point, 3 runs (18 atoms, spin-polarised): from 26 s (72 k-points, light settings) to 42 s (144 k-points) on 16 vCPUs (Intel Xeon), summing to 1.8 min.", "r²SCAN relaxation (9 atoms, 150 k-points, spin-polarised, 7 steps): 73 s on 16 vCPUs (Intel Xeon).", "r²SCAN single point with band energies (9 atoms, 288 k-points, bands at 109 k-points, spin-polarised): 24 s on 16 vCPUs (Intel Xeon).", "r²SCAN single point with band energies, 2 runs (9 atoms, spin-polarised): 27 s (80 k-points, bands at 16 k-points) and 64 s (288 k-points, bands at 19 k-points) on 4 vCPUs (Intel Xeon).", "r²SCAN+SOC single point with band energies, 2 runs (9 atoms, 80 k-points): 56 s (bands at 16 k-points) and 1.9 min (with a search for the band edges over many further k-points) on 16 vCPUs (Intel Xeon).", "Together these used 2.0 vCPU-hours."]}}